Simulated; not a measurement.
{"formula": "Y5In2Ge", "space_group": "I4/mcm", "property": "relaxed structure and formation energy", "method": {"name": "r²SCAN", "program": "dft", "known_error": "On alloys and other crystals with few anions or none in our tests, it missed measured formation enthalpies by 0.05 eV per atom and volumes by 1.5% on average. Its competing phases and elements may have used any of our builds. Put on one zero, their energies agreed within 0.13 meV per atom in nine of ten, but about one magnetic run in fifty ended in another state."}, "notes": ["A learned potential took the relaxation's first steps, and DFT finished it. No distortion of lower symmetry was looked for, except any that an order of spins or orbitals brings, so the crystal may be unstable against one.", "The hull is built from a list of measured and predicted phases of these elements, in the same method. Most of those were relaxed by a learned potential and then loosely by DFT, which in a few left the potential's cell as it was.", "In our tests the cohesive energies of 22 transition metals missed by 0.4 eV per atom on average, and a compound carries its elements' errors in proportion.", "The states at the Fermi level are averaged over about 0.1 eV.", "A label such as Y1 counts that element's sites, in the structure's order.", "The formation energy is relative to hcp Y (ferromagnetic in r²SCAN, unlike the real metal; the moments lower that metal by about 40 meV per Y atom), tetragonal In and diamond Ge.", "Our list of phases has no other structure of this formula, so none was compared."], "caution": "Some of these results are doubtful; see the notes after them.", "structure": {"cell": {"a": 7.951, "c": 14.029}, "sites": [["Y", "4c", 0, 0, 0], ["Y", "16l", 0.1646, 0.6646, 0.1531], ["In", "8h", 0.3699, 0.8699, 0], ["Ge", "4a", 0, 0, 0.25]], "relaxed_in": "r²SCAN", "before_relaxation": {"source": "a guess, made by putting other elements into a known structure and scaling its cell", "space_group": "I4/mcm", "cell": {"a": 7.947, "c": 13.858}, "sites": [["Y", "4c", 0, 0, 0], ["Y", "16l", 0.1649, 0.6649, 0.1463], ["In", "8h", 0.3752, 0.8752, 0], ["Ge", "4a", 0, 0, 0.25]]}}, "values": {"formation_energy_eV_per_atom": -0.574, "energy_above_hull_meV_per_atom": 105, "cohesive_energy_eV_per_atom": 4.23, "band_gap_eV": 0.0, "states_at_fermi_level_per_eV_per_atom": 0.76, "unenhanced_sommerfeld_coefficient_mJ_per_K2_per_mol_of_atoms": 1.78, "density_g_per_cm3": 5.59, "volume_Å3_per_atom": 27.71, "magnetic_order": "ferromagnetic", "kind_of_order_is_decided_in_this_method": false, "net_moment_μB_per_formula_unit": 0.96, "dimensions_of_bonding": 3, "is_polar": false, "nearest_neighbours_Å": {"In–In": 2.93, "Y–In": 3.12, "Y–Ge": 3.27}, "neighbours": {"Y1": "4 In at 3.12 Å, 2 Ge at 3.51 Å and 8 Y at 3.67 Å", "Y2": "3 In (1 at 3.15 and 2 at 3.19 Å), 2 Ge at 3.27 Å and 6 Y at 3.33 to 3.77 Å", "In": "1 In at 2.93 Å and 8 Y (2 at 3.12, 2 at 3.15 and 4 at 3.19 Å)", "Ge": "10 Y (8 at 3.27 and 2 at 3.51 Å)"}, "lowest_mixture_of_other_formulas": [{"formula": "Y3In2", "space_group": "I4/mcm", "share_of_atoms": 0.417, "formation_energy_eV_per_atom": -0.592, "structure_is_by_analogy": true}, {"formula": "Y5Ge3", "space_group": "P6_3/mcm", "share_of_atoms": 0.333, "formation_energy_eV_per_atom": -0.927, "structure_is_from": "the Materials Project"}, {"formula": "Y2In", "space_group": "P6_3/mmc", "share_of_atoms": 0.25, "formation_energy_eV_per_atom": -0.495, "structure_is_from": "the Materials Project"}], "energy_above_that_mixture_meV_per_atom": 105}, "notes_on_the_results": {"notes": ["The magnetic order is undecided, since the lowest states are too close to rank with confidence. DFT often gives a metal weak moments that the real one lacks, so this one's may not be real."]}, "run_times": {"relaxation_and_ground_state": ["The learned potential PET-MAD, first guess at the structure, which DFT may not use (16 atoms): 11 s on 4 vCPUs (Intel Xeon).", "r²SCAN single point, 8 runs (16 atoms): from 14 s (75 k-points, light settings) to 7.0 min (75 k-points, spin-polarised, light settings) on 4 vCPUs, summing to 12 min.", "r²SCAN single point, 4 runs (16 atoms, spin-polarised): from 15 s to 72 s (both of those: 75 k-points, light settings) on 16 vCPUs (AMD EPYC), summing to 2.4 min.", "r²SCAN relaxation, 3 runs (16 atoms): from 13 s (200 k-points, 4 steps) to 66 s (5×5×5 k-mesh, spin-polarised, 7 steps) on 16 vCPUs (AMD EPYC), summing to 93 s.", "r²SCAN single point with band energies (16 atoms, 200 k-points, bands at 70 k-points, spin-polarised): 48 s on 16 vCPUs (AMD EPYC).", "Together these used 2.1 vCPU-hours."]}}